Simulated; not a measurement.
{"formula": "CaCo3Ga2", "space_group": "P6/mmm", "property": "altermagnetism and spin splitting", "method": {"name": "r²SCAN", "program": "dft", "known_error": "Its classing of a given order agreed with a second analysis for all 137 antiferromagnets in our tests, so it is as sure as the calculated order and structure."}, "notes": ["The remaining notes are on the crystal's structure and ground state.", "r²SCAN puts the magnetic metals Cr, Fe and Co too low in energy beside many of their compounds, so one that has been made can seem unstable, most of all where that element is among its competing phases.", "r²SCAN can give a metal moments that are too large, or that the real one lacks, and can choose the wrong order."], "values": {"is_altermagnet": false, "largest_spin_moment_within_a_sphere_μB": 1.69}, "structure": {"cell": {"a": 5.087, "c": 4.054}, "sites": [["Ca", "1a", 0, 0, 0], ["Co", "3g", 0.5, 0, 0.5], ["Ga", "2c", "1/3", "2/3", 0]], "relaxed_in": "r²SCAN", "starting_structure": "a calculated one from the Alexandria database"}, "ground_state": {"method": "r²SCAN", "program": "dft", "energy_above_hull_meV_per_atom": 123, "magnetic_order": "antiferromagnetic"}, "notes_on_the_results": {"notes": ["In the calculated order, spins are parallel out to 2.54 Å, and opposed in all of the Co–Co pairs at 4.05 Å and in none at 4.41 Å. The real crystal's pattern can be another.", "It isn't an altermagnet, since a translation takes one spin's atoms to the other's, which makes the two spins' bands the same at every k-point. None of the orders that were searched is one."]}}